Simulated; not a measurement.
{"formula": "LaCuHf2N4", "space_group": "Cmcm", "property": "point defect", "of": {"defect": "V on Hf's site"}, "method": {"name": "r²SCAN supercell at one k-point, searched from several starting structures in PBEsol, relaxed in VASP, given its energies by single points in our DFT code, corrected for its size, and set against HSE06's band edges", "program": "VASP 6.6.1 for the supercells' structures, with our DFT code for their energies, our DFT code for the band edges and the permittivity, and pydefect 0.10.1 for the correction", "known_error": "Twenty-nine levels of Ti to Cu, nearly all in tetrahedral semiconductors, were 0.2 eV from measured ones on average, but both in gaps of over 3.5 eV were 0.8 too high; formation energies were 0.5 eV off for Schottky and Frenkel pairs, nearly all in halides, and a like calculation of neutral oxygen vacancies was 0.8 eV off. All those tests but the oxygen vacancies' had VASP's energies for the supercells, and not our DFT code's. The cells weren't relaxed again in our DFT code, which would usually change the energies only slightly. A capture's relaxation and emission peak are more sensitive to that."}, "notes": ["Charges from +1 to −1 were calculated, in a supercell of 80 atoms whose images lie 9.9 Å apart. There, at one mean-value k-point, away from Γ, VASP relaxed 16 defect structures with PBEsol, and then, with r²SCAN, the best at each charge that the defect held. A relaxation stops, often at its first step in the second functional, once it is predicted to gain under 4 meV more in the first or 8 meV in the second, and that gain is counted. One that runs out of steps may have up to 50 meV left. The size correction (after Kumagai and Oba) uses a static permittivity of 37 to 90 by axis, from our DFT code's perturbation theory with r²SCAN. That functional gives this crystal a direct gap of only 0.50 eV, so the permittivity is a rough one, from a coarse k-mesh that avoids the points of high symmetry.", "Where V has a partly filled d or f shell, its levels are less sure, since r²SCAN misplaces such a shell.", "Only the nearest neighbours are listed, so longer bonds may be left out."], "caution": "Some of these results are doubtful; see the notes after them.", "structure": {"cell": {"a": 3.302, "b": 10.955, "c": 11.208}, "sites": [["La", "4c", 0, 0.1028, 0.25], ["Cu", "4c", 0, 0.8375, 0.25], ["Hf", "8f", 0, 0.3657, 0.0556], ["N", "4a", 0, 0, 0], ["N", "4c", 0, 0.4417, 0.25], ["N", "8f", 0, 0.2634, 0.6051]], "relaxed_in": "r²SCAN", "starting_structure": "a calculated one from the Alexandria database"}, "values": {"host_band_gap_eV": 1.01, "stable_charges": [1, 0], "transition_levels": [{"charges": "+1/0", "above_valence_band_eV": 0.62, "below_conduction_band_eV": 0.38}], "formation_energy_with_fermi_level_at_valence_band_top_eV": {"+1": 1.32, "0": 1.94, "-1": 3.17}, "formation_energy_with_fermi_level_in_mid_gap_eV": 1.82, "growth_for_these_energies": {"chemical_potentials_from_elements_at_0_K_eV": {"V": -3.72, "Hf": -4.55}, "in_equilibrium_with": ["the phases into which the crystal would decompose, in its place", "solid LaN₂ from OQMD", "solid LaHf₃N₅ from our own calculations", "solid LaN from our own calculations", "solid La₃V₂N₆ from the Materials Project"]}, "unpaired_electrons": {"+1": 0, "0": 1}, "capture_of_a_carrier": {"charge_before": 0, "captures": "hole", "zero_phonon_line_eV": 0.62, "relaxation_energy_eV": null, "mean_phonon_energy_meV": null, "huang_rhys_factor": null, "classical_barrier_to_nonradiative_capture_eV": null, "emission_peak_if_radiative_eV": null, "emission_width_at_300_K_eV": null}}, "ground_state": {"method": "r²SCAN", "program": "our DFT code", "energy_above_hull_meV_per_atom": 38, "magnetic_order": "none"}, "notes_on_the_results": {"notes": ["Aligned by the mean electrostatic potential, HSE06's valence-band top lies 0.56 eV below r²SCAN's, and its conduction-band bottom level with r²SCAN's, whose gap is 0.45 eV with the supercell's settings. These values leave out spin–orbit coupling, which hardly changes the ground state's gap. Unless it is said below, a deep level stays put while those edges move, so its depth changes by that edge's shift.", "The formation energies and levels are from single points in our DFT code with r²SCAN, at the same k-point, on the structures that VASP relaxed: the perfect cell's and the defect's at charges of +1, 0 and −1, and also as the trapped electron distorts it. The elements' energies are our DFT code's too, as the chemical potentials are. The structures, the spins, the orbitals that decide which states count and the relaxation that follows a capture are VASP's. So are r²SCAN's own gap and band edges above.", "No negative state was found to be stable in the gap (though the crossing (0/−1) lies only 0.23 eV inside the conduction band).", "At a charge of +1, it has 3 N at 1.80 to 1.87 Å, where Hf had 6 N at 2.12 to 2.33 Å (of which 3 N are now 2.62 to 2.76 Å away), and lies 0.4 Å off the site. At a charge of 0, with one unpaired electron and 78% of the atoms' spin on one V, it has 5 N at 1.79 to 2.49 Å, where Hf had 6 N at 2.12 to 2.33 Å (of which 1 N is now 2.78 Å away), and lies 0.3 Å off the site.", "By these energies the crystal can't form from N₂ at 1000 K and 1 bar (−1.03 eV for N), so, of the growths that its competing phases allow, the one that needs the least of that gas is taken, whether or not it is the best. These energies put the crystal 38 meV per atom above its competing phases of other formulas, so it is taken as level with them, which narrows the chemical potentials' range or fixes them.", "At a charge of 0 the defect can capture a hole from the valence-band top, which frees 0.62 eV. The energy that the atoms then give to phonons is uncertain, since before they move the captured carrier may lie partly in a band, so it isn't given, and nor is what follows from it. Any error in HSE06's gap passes into these energies. Transitions within V's own d or f shells weren't calculated.", "The remaining notes are on the crystal's structure and ground state.", "In r²SCAN, a gap as narrow as this crystal's is often half the real one, or less."]}, "run_times": {"this_property": ["Our DFT code, r²SCAN single point (16 atoms, 48 k-points): 12 s on 4 vCPUs (AMD EPYC).", "Our DFT code, HSE06 single point with band energies (16 atoms, 96 k-points, bands at 2 k-points): 3.9 min on 16 vCPUs (AMD EPYC).", "Our DFT code, r²SCAN single point with band energies (16 atoms, 96 k-points, bands at 4 k-points): 17 s on 4 vCPUs (AMD EPYC).", "Our DFT code, r²SCAN DFPT permittivity and Born charges with their ground state (16 atoms, 40 k-points): 3.6 min on 16 vCPUs (AMD EPYC).", "Our DFT code, r²SCAN DFPT Γ-point phonons with their ground state (16 atoms, 40 k-points): 23 min on 16 vCPUs (AMD EPYC).", "pydefect, finite-size charge corrections, 23 runs: 1 to 5 s each on 4 vCPUs, summing to 59 s.", "Our DFT code, r²SCAN single point, 5 runs (80 atoms, 1 k-point): from 55 s (charged cell) to 1.7 min (spin-polarised) on 4 vCPUs (Intel Xeon), summing to 6.8 min.", "Our DFT code, r²SCAN single point with band energies (16 atoms, 96 k-points, bands at 15 k-points): 23 s on 4 vCPUs (Intel Xeon).", "Its runs, timed or not, include those on the perfect crystal, and any on an element, but not those behind its hull of competing phases."]}}